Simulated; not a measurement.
{"formula": "LaFeRu", "space_group": "Imma", "property": "orbital make-up of the electronic states", "method": {"name": "r²SCAN, with Löwdin's projections of the states", "program": "our DFT code", "known_error": "In our tests on 61 crystals, our DFT code and VASP agreed within 0.05 eV on a centre and 1 point on a share nine times in ten, but another choice of orbitals often changes a share by 10 to 60% of itself, and typically moves a centre by 0.1 eV, or by 0.3 for an early metal's d and 0.7 for a metal's p."}, "notes": ["Our DFT code projects the states on free atoms' orbitals, made orthogonal by Löwdin's method, and our own script averages over energy, so counts and shares are approximate.", "A shell's centre is the mean energy of the middle 80% of its filled states, over all its element's atoms, and its marks are the means around their 10% and 90% points. Its count includes its share of the bonds, so a formally empty shell has one too.", "Energies are from the Fermi level, and states are counted down to −12 eV, or −17 for La 5d. A shell may have gaps between its marks, so its centre is a mean and needn't be a level. Weight in a distant band can pull a mark far out, and the centre too.", "Densities of states are of both spins, and are converged to about 5%, except beside narrow peaks and in dips. Those at the Fermi level are averaged over about 0.1 eV, so beside a steep edge they take in its tail.", "The rest of the states lies in shells that aren't named, such as most elements' outer s, or in no orbital, as between the atoms. Most metals' empty p shells aren't projected on, so their neighbours' counts and shares take in part of that weight.", "The d shell of La is wide enough to take in part of the neighbours' states, so its weight in the filled states and at the Fermi level can be too high.", "The f shell of La is empty in the free atom, so its count is mixed in from other states, and its weight in the filled states and at the Fermi level depends much on the projection.", "The remaining notes are on the crystal's structure and ground state.", "r²SCAN puts the magnetic metals Cr, Fe and Co too low in energy beside many of their compounds, so one that has been made can seem unstable, most of all where that element is among its competing phases.", "r²SCAN can give a metal moments that are too large, or that the real one lacks, and can choose the wrong order."], "caution": "The crystal's structure or ground state is in some doubt; see the notes after the results.", "values": {"filled_shells": {"La 5d": {"electrons_per_atom": 2.5, "centre_eV": -2.25, "lower_mark_eV": -4.6, "upper_mark_eV": -0.4}, "La 4f": {"electrons_per_atom": 0.2, "centre_eV": -1.51, "lower_mark_eV": -3.3, "upper_mark_eV": -0.3}, "Fe 3d": {"electrons_per_atom": 6.5, "centre_eV": -2.89, "lower_mark_eV": -4.2, "upper_mark_eV": -0.8}, "Ru 4d": {"electrons_per_atom": 7.4, "centre_eV": -1.89, "lower_mark_eV": -3.6, "upper_mark_eV": -0.6}}, "states_at_the_fermi_level_per_eV_per_atom": 0.64, "mean_states_per_eV_per_atom_in_ranges_from_the_fermi_level": {"−1.5 to 0 eV": 1.21, "−0.3 to 0 eV": 0.89, "0 to 0.3 eV": 0.68, "0 to 1.5 eV": 0.88}, "shares_at_the_fermi_level_percent": {"Ru 4d": 32, "Fe 3d": 26, "La 5d": 23, "La 4f": 3, "the rest": 16}, "states_at_the_fermi_level_per_eV_per_atom_of_its_element": {"La 5d": 0.45, "La 4f": 0.057, "Fe 3d": 0.5, "Ru 4d": 0.62}}, "structure": {"cell": {"a": 5.151, "b": 5.756, "c": 7.477}, "sites": [["La", "4e", 0, 0.25, 0.6274], ["Fe", "4c", 0.25, 0.25, 0.25], ["Ru", "4a", 0, 0, 0]], "relaxed_in": "r²SCAN", "starting_structure": "a calculated one from the Alexandria database"}, "ground_state": {"method": "r²SCAN", "program": "our DFT code", "energy_above_hull_meV_per_atom": 108, "magnetic_order": "antiferromagnetic", "kind_of_order_is_decided_in_this_method": false}, "notes_on_the_results": {"notes": ["Within 1.5 eV of the Fermi level the density of states, per eV and atom and averaged over about 0.1 eV, is highest (1.57) at −1.15 eV. Within 1.5 eV of the Fermi level it is lowest (0.64) at the Fermi level.", "The remaining notes are on the crystal's structure and ground state.", "The magnetic order is undecided, since the lowest states are too close to rank with confidence.", "In its magnetic order, a distortion shifts atoms by up to 0.01 Å, which is averaged out in the structure that is given."]}, "run_times": {"this_property": ["Our DFT code, r²SCAN single point with density of states (12 atoms, 256 k-points, 1,800-point k-mesh for the density of states, spin-polarised): 2.1 min on 16 vCPUs (Intel Xeon)."]}}